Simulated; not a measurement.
{"formula": "Y2Ti4O11", "space_group": "C2/c", "property": "Seebeck coefficient against doping and temperature", "of": {"carriers": "holes"}, "method": {"name": "Boltzmann equation at a constant relaxation time, on HSE06's bands with spin–orbit coupling, as our own script fitted them to its levels and r²SCAN's", "program": "The DFT code and BoltzTraP2 26.3.1", "known_error": "In our only tests with gaps over 1 eV in r²SCAN, on three oxides and TiCoSb, whose gaps reach 2.2 eV, it fell short of all 14 measured coefficients, typically by a third. Our checks add no k-points between the lines that a note describes, so a value can occasionally be off by several times what they show, above all where many bands cross near an edge, as in a supercell."}, "notes": ["Each mass is that of one parabolic band with as many holes and the same conductivity or Seebeck coefficient.", "The values without an axis are for grains of all orientations side by side. In so low a symmetry the axes are the conductivity's principal ones, which are found anew at each doping and temperature.", "While one sign of carrier conducts, the coefficient depends on how the relaxation time changes with energy, and not on its length. The second set of values has scattering in proportion to the density of states, which in doped crystals missed measurements by more, nearly always falling short, and sometimes had the wrong sign.", "Doping only moves the Fermi level in the static crystal's bands, which is crude at 10²¹ per cm³. Phonon drag and polarons are left out, and whether the crystal can be so doped or so heated isn't calculated.", "The remaining notes are on the crystal's structure and ground state.", "In a wide-gap oxide of Ti, V, Nb, Ta, Mo or W, the gap in r²SCAN is typically 0 to 15% below the measured edge of absorption, by our tests."], "caution": "Some of these results are doubtful; see the notes after them.", "values": {"net_doping_per_cm3": [1e+18, 1e+19, 1e+20, 1e+21], "seebeck_coefficient_microvolt_per_K": {"300 K": [733, 535, 338, 150], "600 K": [812, 614, 416, 221], "900 K": [857, 659, 461, 264]}, "seebeck_coefficient_with_scattering_by_density_of_states_microvolt_per_K": {"300 K": [675, 477, 281, 100], "600 K": [770, 572, 374, 183], "900 K": [823, 624, 426, 232]}, "seebeck_coefficient_by_axis_microvolt_per_K": {"best conducting": {"300 K": [723, 525, 328, 137], "600 K": [791, 593, 394, 198], "900 K": [null, null, null, null]}, "second": {"300 K": [758, 560, 364, 183], "600 K": [849, 651, 453, 259], "900 K": [890, 692, 494, 296]}, "third": {"300 K": [728, 530, 332, 136], "600 K": [799, 601, 403, 208], "900 K": [846, 648, 450, 254]}}, "conductivity_over_relaxation_time_1e18_per_ohm_m_s": {"300 K": [0.0057, 0.057, 0.56, 4.8], "600 K": [0.0035, 0.035, 0.35, 3.2], "900 K": [0.0026, 0.026, 0.26, 2.5]}, "conductivity_over_relaxation_time_by_axis_1e18_per_ohm_m_s": {"best conducting": {"300 K": [0.0094, 0.093, 0.92, 7.5], "600 K": [0.0051, 0.051, 0.5, 4.5], "900 K": [null, null, null, null]}, "second": {"300 K": [0.0044, 0.044, 0.44, 4.0], "600 K": [0.0036, 0.036, 0.35, 3.4], "900 K": [0.0032, 0.032, 0.31, 3.1]}, "third": {"300 K": [0.0034, 0.034, 0.33, 2.7], "600 K": [0.0019, 0.019, 0.19, 1.7], "900 K": [0.0013, 0.013, 0.13, 1.2]}}, "fermi_level_below_the_valence_band_top_eV": {"300 K": [-0.16, -0.1, -0.04, 0.03], "600 K": [-0.39, -0.27, -0.15, -0.02], "900 K": [-0.63, -0.45, -0.27, -0.09]}, "conductivity_mass_in_electron_masses": {"300 K": [4.9, 4.9, 5.0, 5.9], "600 K": [8.0, 8.0, 8.1, 8.8], "900 K": [11, 11, 11, 11]}, "seebeck_mass_in_electron_masses": {"300 K": [6.4, 6.4, 6.4, 6.1], "600 K": [5.9, 5.9, 5.9, 5.8], "900 K": [5.6, 5.6, 5.6, 5.5]}, "highest_power_factor_over_relaxation_time_1e10_W_per_m_K2_s": {"300 K": 11, "600 K": 16, "900 K": 17}, "doping_at_that_power_factor_per_cm3": {"300 K": 7e+20, "600 K": 1e+21, "900 K": 1e+21}, "seebeck_coefficient_at_that_power_factor_microvolt_per_K": {"300 K": 180, "600 K": 221, "900 K": 264}, "gap_of_these_bands_eV": 4.87}, "structure": {"cell": {"a": 13.288, "b": 5.041, "c": 12.508, "beta": 109}, "sites": [["Y", "8f", 0.197, 0.0093, 0.095], ["Ti", "8f", 0.0308, 0.4486, 0.9027], ["Ti", "8f", 0.1134, 0.0583, 0.3104], ["O", "4e", 0, 0.3473, 0.25], ["O", "8f", 0.0467, 0.1384, 0.6664], ["O", "8f", 0.0698, 0.3452, 0.0568], ["O", "8f", 0.1398, 0.2682, 0.4442], ["O", "8f", 0.1621, 0.2381, 0.9018], ["O", "8f", 0.2223, 0.1817, 0.2762]], "relaxed_in": "r²SCAN", "starting_structure": "a guess, made by putting other elements into another crystal's structure, and relaxing or resizing it with learned potentials"}, "ground_state": {"method": "r²SCAN", "program": "dft", "energy_above_hull_meV_per_atom": 3, "magnetic_order": "none"}, "notes_on_the_results": {"notes": ["The bands are r²SCAN's, corrected by a fit to HSE06's own levels at 36 k-points. Near the edges the fit misses a point that is left out of it by about 7 meV, on average.", "The bands have a gap of 4.87 eV, against a gap of 3.65 eV in r²SCAN with spin–orbit coupling.", "Within 0.3 eV of their top, the valence bands have maxima at the zone-boundary point k = (1, 0, 0) (one valley, shared by 2 bands), at the zone-boundary point k = (0, 0, 0.5) (one valley, 0.10 eV lower), at a point near k = (1, 0.17, 0) (2 valleys, 0.14 eV lower), at the zone-boundary point k = (0, 0, 0.5) (one valley, 0.15 eV lower) and further off at other points. Here k is in the reciprocal axes of the conventional cell. Valleys with a barrier of under 15 meV between them count as one. Where two bands cross, the interpolation can make the crossing look like a valley.", "The sums count the calculated bands' states within 1.2 eV of the band edges, with BoltzTraP2's limit on the Fermi function's argument (fd._FD_XMAX) set to 60. For the second set, our script finds the mean squared velocity at each energy in bins of 0.005 meV, on up to eight randomly shifted k-meshes.", "BoltzTraP2 interpolated the bands from 291 k-points that symmetry leaves distinct, and misses further points near the edges by about 1 meV. The crystal's lattice planes lie up to 11.8 Å apart, so each k-point near a band edge was put on a line of 12 across the zone, at right angles to those planes. As a check, the sums were repeated with lines of half as many, and with a Fourier series that is smoother from one line to the next, each time with other random shifts. That changes the given tables of Seebeck coefficients and conductivities by 4% or less, with a coefficient's size taken as at least 86 μV/K and at most 500. Any that it changes by over 5%, or doesn't give, is null, as is an axis's coefficient wherever its conductivity is. So is any mass or power factor that rests on one, or itself changes by over 10%, or whose best doping isn't settled.", "The highest power factor is sought among the dopings of 10¹⁷ to 10²¹ per cm³ that give the coefficient the carriers' own sign, and leave the Fermi level within 0.5 eV of the gap. At 600 and 900 K it is still rising at one of those limits."]}, "run_times": {"this_property": ["r²SCAN+SOC single point with band energies, 4 runs (34 atoms, 30 k-points): from 24 s (bands at 6 k-points) to 57 s (bands at 29 k-points) on 16 vCPUs (AMD EPYC), summing to 2.7 min.", "Gaussian-process model of a hybrid's correction to the bands, 3 runs: 1 to 2 s each on 4 vCPUs (AMD EPYC), summing to 4 s.", "HSE06+SOC single point with band energies, 5 runs (34 atoms, 15 k-points, bands at 6 k-points, light settings): 70 s to 2.1 min each on 32 vCPUs (AMD EPYC), summing to 8.9 min.", "r²SCAN+SOC single point with band energies, 5 runs (34 atoms, 30 k-points, bands at 46 k-points): 83 s to 4.5 min each on 16 vCPUs (Intel Xeon), summing to 13 min.", "BoltzTraP2, band interpolation and Boltzmann transport, 3 runs (34 atoms): from 34 s (35 bands, 150 irreducible k-points) to 43 s (36 bands, 291 irreducible k-points) on 4 vCPUs (AMD EPYC), summing to 1.9 min.", "BoltzTraP2, band interpolation and search for valleys (34 atoms, 36 bands, 67 irreducible k-points): 5 s on 4 vCPUs (AMD EPYC).", "Together these used 9.2 vCPU-hours."]}}